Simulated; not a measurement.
{"formula": "MgCd4Te5", "space_group": "R3m", "property": "Pockels effect", "method": {"name": "r²SCAN perturbation theory for χ⁽²⁾, the Raman tensors and the Born charges, and r²SCAN+rVV10 finite displacements for the vibrations at Γ, in a clamped cell at 0 K and at low optical frequency", "program": "The DFT code, with our own scripts for combining those by Veithen, Gonze and Ghosez's formula", "known_error": "In our tests on three crystals whose gaps in r²SCAN are under 1.5 eV, CdSe's r was 0.9 times the measured one, GaAs's 1.4 times, and CuCl's had the wrong sign."}, "notes": ["r is in Voigt's notation, with x along a and z along c. Symmetry gives the entries that aren't listed, and all change sign in the inverted crystal.", "Each largest value is over all polarisations of the light and directions of the field. The field's sense, which isn't given, is the one that makes r positive, and its parts' signs follow that.", "A field E changes the refractive index n by −n³rE/2.", "The values leave out spin–orbit coupling.", "The remaining notes are on the crystal's structure and ground state.", "The gap in r²SCAN+rVV10 is typically 20 to 30% too narrow, by our tests.", "With spin–orbit coupling a gap in r²SCAN+rVV10 is usually too narrow, so it needn't be nearer the real one than the gap without."], "values": {"largest_r_pm_per_V": 5.83, "largest_n3r_pm_per_V": 106, "largest_n3r_over_the_permittivity_along_the_field_pm_per_V": 10.9, "of_the_largest_r": {"light_polarised": "at θ = 71° from z and φ = −30° from x", "field": "at θ = 70° from z and φ = −30° from x", "electrons_part_pm_per_V": 5.06, "ions_part_pm_per_V": 0.77, "clamped_permittivity_along_the_field": 9.74, "vibrations_that_give_most": [{"frequency_cm-1": 141, "part_pm_per_V": 0.35, "kinetic_energy": "52% on Cd and 48% on Te"}, {"frequency_cm-1": 140, "part_pm_per_V": 0.17, "kinetic_energy": "51% on Cd and 49% on Te"}, {"frequency_cm-1": 32, "part_pm_per_V": 0.16, "kinetic_energy": "73% on Te, 16% on Cd and 11% on Mg"}]}, "r_pm_per_V": {"r33": 4.98, "r22": -4.17, "r13": -2.86, "r51": -2.82}, "electrons_parts_pm_per_V": {"r33": 4.52, "r22": -3.66, "r13": -2.4, "r51": -2.45}, "ions_parts_pm_per_V": {"r33": 0.47, "r22": -0.51, "r13": -0.46, "r51": -0.37}, "refractive_indices_for_light_polarised": {"across c": 2.632, "along c": 2.607}}, "structure": {"cell": {"a": 4.601, "c": 56.287}, "sites": [["Mg", "3a", 0, 0, 0], ["Cd", "3a", 0, 0, 0.1998], ["Cd", "3a", 0, 0, 0.3991], ["Cd", "3a", 0, 0, 0.6001], ["Cd", "3a", 0, 0, 0.7995], ["Te", "3a", 0, 0, 0.1496], ["Te", "3a", 0, 0, 0.3488], ["Te", "3a", 0, 0, 0.5499], ["Te", "3a", 0, 0, 0.7493], ["Te", "3a", 0, 0, 0.9504]], "relaxed_in": "r²SCAN+rVV10", "starting_structure": "a calculated one from the Alexandria database"}, "ground_state": {"method": "r²SCAN+rVV10", "program": "dft", "energy_above_hull_meV_per_atom": 1, "magnetic_order": "none"}, "notes_on_the_results": {"notes": ["The electrons' response keeps r²SCAN's own gap, which is about 1.4 eV on its k-mesh, though a mesh can miss the band edges. The cell is clamped, as above its acoustic resonances, so the part that a piezoelectric strain adds is left out.", "The product n³r is largest for about the same light and field as r.", "The ratio of n³r to the clamped permittivity along the field is largest for about the same light and field as r."]}, "run_times": {"this_property": ["r²SCAN DFPT Raman tensors and χ⁽²⁾ with their ground state (10 atoms, 25 k-points, 675-point k-mesh for the density and further k-points of its own for the field's response): 23 min on 16 vCPUs (AMD EPYC).", "r²SCAN+rVV10 finite-difference Γ-point phonons with their ground state (10 atoms, 100 k-points): 2.9 min on 16 vCPUs (AMD EPYC).", "r²SCAN DFPT permittivity and Born charges with their ground state (10 atoms, 100 k-points, further k-points of its own for the field's response): 88 s on 16 vCPUs (AMD EPYC).", "Together these used 7.3 vCPU-hours."]}}